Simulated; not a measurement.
{"formula": "CaAu2SnGe", "space_group": "P4/nmm", "property": "relaxed structure and formation energy", "method": {"name": "r²SCAN", "program": "our DFT code", "known_error": "On alloys and other crystals with few anions or none in our tests, it missed measured formation enthalpies by 0.05 eV per atom and volumes by 1.5% on average. Its competing phases and elements may have used any of our builds. Put on one zero, their energies agreed within 0.13 meV per atom in nine of ten, but about one magnetic run in fifty ended in another state."}, "notes": ["A learned potential took the relaxation's first steps, and DFT finished it. No distortion of lower symmetry was looked for, except any that an order of spins or orbitals brings, so the crystal may be unstable against one.", "The values with spin–orbit coupling rest on a further run, with no atom moved. All the others leave it out. In our tests on six compounds, our DFT code and VASP differed by 0.01 eV per atom on average in the coupling's effect on the formation energy.", "The hull is built from a list of measured and predicted phases of these elements, in the same method. Most of those were relaxed by a learned potential and then loosely by DFT, which in a few left the potential's cell as it was.", "In our tests the cohesive energies of 22 transition metals missed by 0.4 eV per atom on average, and a compound carries its elements' errors in proportion.", "The states at the Fermi level are averaged over about 0.1 eV.", "A label such as Au1 counts that element's sites, in the structure's order.", "The formation energy is relative to fcc Ca, fcc Au, grey Sn and diamond Ge.", "Our list of phases has no other structure of this formula, so none was compared.", "r²SCAN puts grey tin, the reference for Sn, about 0.1 eV per atom too far below white tin, the metal (against the real difference in Mehl et al., arXiv:2010.07168). So a metal's formation energy can be about 0.1 eV too high for each Sn atom, as our fit to measured intermetallics also finds, with a wide scatter. That changes its energy above the hull only where elemental Sn is a competing phase."], "values": {"formation_energy_eV_per_atom": -0.485, "energy_above_hull_meV_per_atom": 39, "cohesive_energy_eV_per_atom": 3.7, "band_gap_eV": 0.0, "states_at_fermi_level_per_eV_per_atom": 0.35, "unenhanced_sommerfeld_coefficient_mJ_per_K2_per_mol_of_atoms": 0.83, "density_g_per_cm3": 9.35, "volume_Å3_per_atom": 22.22, "magnetic_order": "none", "formation_energy_with_spin_orbit_eV_per_atom": -0.501, "band_gap_with_spin_orbit_eV": 0.0, "states_at_fermi_level_with_spin_orbit_per_eV_per_atom": 0.35, "dimensions_of_bonding": 3, "is_polar": false, "nearest_neighbours_Å": {"Au–Ge": 2.46, "Au–Sn": 2.83, "Ca–Ge": 3.33}, "neighbours": {"Ca": "4 Ge at 3.33 Å, 8 Au (4 at 3.34 and 4 at 3.43 Å) and 4 Sn at 3.84 Å [1 more Ge at 3.90 Å]", "Au1": "4 Ge at 2.63 Å, 4 Au at 3.14 Å and 4 Ca at 3.34 Å", "Au2": "1 Ge at 2.46 Å, 4 Sn at 2.83 Å and 4 Ca at 3.43 Å", "Sn": "4 Au at 2.83 Å, 4 Sn at 3.14 Å and 4 Ca at 3.84 Å [distorted cuboctahedron]", "Ge": "5 Au (1 at 2.46 and 4 at 2.63 Å) and 4 Ca at 3.33 Å [1 more Ca at 3.90 Å]"}, "lowest_mixture_of_other_formulas": [{"formula": "CaAuGe", "space_group": "Pnma", "share_of_atoms": 0.6, "formation_energy_eV_per_atom": -0.788, "structure_is_from": "the Materials Project"}, {"formula": "AuSn", "space_group": "P6_3/mmc", "share_of_atoms": 0.4, "formation_energy_eV_per_atom": -0.13, "structure_is_from": "the Materials Project"}], "energy_above_that_mixture_meV_per_atom": 39}, "structure": {"origin_choice": 2, "cell": {"a": 4.445, "c": 11.243}, "sites": [["Ca", "2c", 0.25, 0.25, 0.2219], ["Au", "2a", 0.75, 0.25, 0], ["Au", "2c", 0.25, 0.25, 0.6563], ["Sn", "2b", 0.75, 0.25, 0.5], ["Ge", "2c", 0.25, 0.25, 0.8754]], "relaxed_in": "r²SCAN", "before_relaxation": {"source": "a calculated one from the Open Quantum Materials Database", "space_group": "P4/nmm", "origin_choice": 2, "cell": {"a": 4.481, "c": 11.431}, "sites": [["Ca", "2c", 0.25, 0.25, 0.2245], ["Au", "2a", 0.75, 0.25, 0], ["Au", "2c", 0.25, 0.25, 0.6585], ["Sn", "2b", 0.75, 0.25, 0.5], ["Ge", "2c", 0.25, 0.25, 0.8762]]}}, "notes_on_the_results": {"notes": ["No lower state came from starting with parallel spins."]}, "run_times": {"relaxation_and_ground_state": ["The learned potential PET-MAD, first guess at the structure, which DFT may not use (10 atoms): 16 s on 4 vCPUs (AMD EPYC).", "Our DFT code, r²SCAN single point, 5 runs (10 atoms): from 10 s (144 k-points, light settings) to 18 s (384 k-points) on 4 vCPUs (AMD EPYC), summing to 75 s.", "Our DFT code, r²SCAN relaxation, 2 runs (10 atoms): 9 s (196 k-points, 4 steps) and 10 s (384 k-points, 5 steps) on 16 vCPUs (AMD EPYC).", "Our DFT code, r²SCAN single point with band energies (10 atoms, 196 k-points, bands at 121 k-points): 13 s on 16 vCPUs (AMD EPYC).", "Our DFT code, r²SCAN single point with density of states (10 atoms, 147 k-points, 1,176-point k-mesh for the density of states): 10 s on 16 vCPUs (AMD EPYC).", "Our DFT code, r²SCAN+SOC single point with density of states (10 atoms, 147 k-points, 1,176-point k-mesh for the density of states): 34 s on 16 vCPUs (AMD EPYC).", "Together these used 26 vCPU-minutes."]}}